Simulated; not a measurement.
{"formula": "BaSr2Fe2O6", "space_group": "I4/mmm", "property": "lattice thermal conductivity", "of": {"temperature_K": 600}, "method": {"name": "the phonons' Boltzmann equation with three-phonon, four-phonon and isotope scattering but none by spins, and wave-like tunnelling between branches, on forces from r²SCAN+U", "program": "The DFT code, phono3py 4.13 and FourPhonon 1.3, with our own scripts for the force constants", "known_error": "In our test of r²SCAN near 300 K on 7 crystals with such strongly damped phonons, it was typically a factor of 1.4 from the measured value, and mostly too low. None of those was a metal or a magnet, or held hydrogen."}, "notes": ["The crystal is taken as perfectly ordered, and any mixing of its elements on one kind of site, as in a solid solution, would usually lower the conductivity, and greatly if their masses differ widely.", "The conductivity is a mean over directions, for the perfect lattice as it is at 0 K, whether or not that survives to this temperature.", "The force constants were fitted to the forces in 42 randomly displaced supercells, with Born charges found by perturbation theory with PBEsol+U, on the crystal as relaxed in that, with a U of 3.5 eV on Fe.", "The strongest bonds set the cubic forces' share, which says little of a loosely held atom.", "The carriers' medians are weighted by the heat that each mode carries, and that of the free path needn't be the product of the other two. These medians follow whichever modes still carry the heat, so more scattering can raise them.", "Branches are counted from the lowest at each wavevector.", "The phonons' mesh has 726 wavevectors, and a listed mode's share of the heat is that of all its equivalent wavevectors together. The modes nearest Γ also stand for the longer waves that the mesh misses, so their shares, and those of the lowest frequencies, depend on the mesh. The four-phonon rates are sampled at random, so the lifetime and share of a mode that is scattered mostly that way can be far off.", "Tunnelling between branches is in the conductivity, and is left out of the shares of the heat and of the medians.", "An element's sites are numbered in the order in which the structure lists them.", "The heat capacity and the diffusivity too are the vibrations' alone.", "Wavevectors q are in the reciprocal axes of the conventional cell.", "The remaining notes are on the crystal's structure and ground state.", "In our tests on oxides, the gap in r²SCAN with a U missed measured ones by 0.5 eV on average, and was about as often too wide as too narrow.", "r²SCAN+U can choose the wrong magnetic order, or give one to a crystal that really has none."], "caution": "Some of these results are doubtful; see the notes after them.", "structure": {"cell": {"a": 3.929, "c": 20.738}, "sites": [["Ba", "2a", 0, 0, 0], ["Sr", "4e", 0, 0, 0.1823], ["Fe", "4e", 0, 0, 0.3912], ["O", "4e", 0, 0, 0.3008], ["O", "8g", 0, 0.5, 0.0915]], "relaxed_in": "r²SCAN+U (U = 2.5 eV on Fe)", "starting_structure": "a calculated one from the Open Quantum Materials Database"}, "values": {"conductivity_W_per_m_K": 2.3, "conductivity_by_axis_W_per_m_K": {"a": 2.4, "b": 2.4, "c": 2.0}, "isotopically_pure_conductivity_W_per_m_K": 2.3, "conductivity_in_100_nm_grains_W_per_m_K": 2.0, "conductivity_by_axis_within_one_100_nm_grain_W_per_m_K": {"a": 2.2, "b": 2.2, "c": 1.6}, "frequency_below_which_heat_is_carried_in_100_nm_grains_cm-1": {"50%": 78, "90%": 371}, "percent_of_heat_by_the_lowest_three_branches_in_100_nm_grains": 55, "lattice_thermal_diffusivity_mm2_per_s": 0.84, "isochoric_heat_capacity_MJ_per_m3_K": 2.71, "heat_carriers": {"median_free_path_nm": 8.2, "median_speed_km_per_s": 3.0, "median_lifetime_ps": 2.5, "percent_of_heat_capacity_that_carries_half_the_heat": 1.1}, "frequency_below_which_heat_is_carried_cm-1": {"50%": 70, "90%": 353}, "percent_of_heat_by_frequency_cm-1": {"0 to 50": 32, "50 to 100": 35, "100 to 150": 7, "150 to 200": 3, "200 to 250": 4, "250 to 300": 5, "300 to 350": 5, "350 to 400": 3, "400 to 450": 4, "over 450": 4}, "percent_of_heat_by_branch": {"1": 22, "2": 20, "3": 19, "4": 2, "5": 5, "6": 1, "7 to 33": 31}, "modes_that_carry_the_most_heat": [{"branch": 3, "at": "q = (1/11, 0, 1/3)", "equivalent_wavevectors": 8, "frequency_cm-1": 53, "speed_km_per_s": 5.5, "lifetime_ps": 6.5, "percent_of_heat": 5.3}, {"branch": 3, "at": "q = (0, 0, 1/3)", "equivalent_wavevectors": 2, "frequency_cm-1": 34, "speed_km_per_s": 6.2, "lifetime_ps": 19, "percent_of_heat": 3.7}, {"branch": 2, "at": "q = (1/11, 0, 1/3)", "equivalent_wavevectors": 8, "frequency_cm-1": 35, "speed_km_per_s": 3.6, "lifetime_ps": 8.0, "percent_of_heat": 2.8}, {"branch": 1, "at": "q = (1/11, 0, 0)", "equivalent_wavevectors": 4, "frequency_cm-1": 25, "speed_km_per_s": 3.3, "lifetime_ps": 15, "percent_of_heat": 2.8}, {"branch": 3, "at": "q = (1/11, 0, 0)", "equivalent_wavevectors": 4, "frequency_cm-1": 41, "speed_km_per_s": 5.1, "lifetime_ps": 5.8, "percent_of_heat": 2.6}, {"branch": 2, "at": "q = (1/11, 0, 0)", "equivalent_wavevectors": 4, "frequency_cm-1": 31, "speed_km_per_s": 3.9, "lifetime_ps": 9.5, "percent_of_heat": 2.4}, {"branch": 2, "at": "q = (0, 0, 1/3)", "equivalent_wavevectors": 2, "frequency_cm-1": 17, "speed_km_per_s": 3.2, "lifetime_ps": 43, "percent_of_heat": 2.1}, {"branch": 1, "at": "q = (0, 0, 1/3)", "equivalent_wavevectors": 2, "frequency_cm-1": 17, "speed_km_per_s": 3.2, "lifetime_ps": 43, "percent_of_heat": 2.1}], "heat_capacity_weighted_anharmonic_linewidth_percent_of_frequency": 7.9, "cubic_forces_at_classical_thermal_displacements_percent_of_harmonic": 22, "four_phonon_percent_of_heat_carrying_phonons_scattering": 17, "tunnelling_percent_of_conductivity": 22}, "ground_state": {"method": "r²SCAN+U", "program": "dft", "energy_above_hull_meV_per_atom": 29, "magnetic_order": "antiferromagnetic"}, "notes_on_the_results": {"notes": ["The forces are those of the antiferromagnetic state that was calculated, at 0 K. Its spins then have less symmetry than the crystal, so the fit averages the force constants over their domains, and misses the harmonic forces by 0.8%. Heat that the spins carry is left out, and so is their scattering of phonons. That scattering would lower the lattice's part, above all where the spins are disordered. In our test at 300 K, MnF₂, MnO and MnTe, and NiO and Fe₂O₃ with a U, came out at 0.7 to 1.4 times their measured conductivities, but Cr₂O₃ at 3.4 times.", "The conductivity would be 20% higher without four-phonon scattering, and unchanged in the relaxation-time approximation.", "Our own correction for the longest sound waves, which phono3py's mesh samples poorly, gives 9% of the conductivity.", "The grains' walls are taken to scatter every phonon. The conductivity in grains includes 0.51 W/(m K) of tunnelling, which was calculated again with the walls' scattering added to the modes' widths. The values by axis within one grain include tunnelling.", "Tunnelling isn't calculated again for the mean values without four-phonon scattering and with one isotope of each element, but is held at 0.51 W/(m K).", "By the fitted force constants, the lowest optical mode at Γ is 82 cm⁻¹, moving the atoms mostly perpendicular to c, with 69% of its kinetic energy on Sr and 22% on Fe; and the lowest mode of the waves that double the cell, at the zone-boundary point q = (0, 0, 1), is 47 cm⁻¹, moving the atoms mostly perpendicular to c, with 45% of its kinetic energy on Ba, 21% on Sr, 19% on Fe and 15% on O (13% on O2). A mode can be low because its atoms are heavy, so these shares needn't show which atom is held most loosely.", "At 600 K its phonons are strongly damped. Heat then also shifts their frequencies, which is left out, and can change the value by a third or more.", "A separate calculation of its harmonic spectrum, by frozen waves, found no imaginary mode at its own wavevectors."]}, "run_times": {"this_property": ["Drawing of randomly displaced supercells: 2 s on 4 vCPUs (Intel Xeon).", "r²SCAN+U single point, 46 runs (spin-polarised): from 20 s (66 atoms, 6 k-points) to 2.8 min (110 atoms, 12 k-points) on 16 vCPUs, summing to 44 min.", "PBEsol+U single point (22 atoms, 32 k-points, spin-polarised): 17 s on 4 vCPUs (Intel Xeon).", "PBEsol+U single point (22 atoms, 128 k-points, spin-polarised): 14 s on 16 vCPUs (Intel Xeon).", "PBEsol+U relaxation (22 atoms, 32 k-points, spin-polarised, 7 steps): 15 s on 16 vCPUs (Intel Xeon).", "PBEsol+U single point with band energies, 2 runs (22 atoms, 128 k-points, spin-polarised): 16 s (bands at 28 k-points) and 27 s (bands at 56 k-points) on 16 vCPUs (Intel Xeon).", "PBEsol+U DFPT permittivity and Born charges with their ground state (22 atoms, 48 k-points, further k-points of its own for the field's response, spin-polarised): 43 s on 16 vCPUs (Intel Xeon).", "phono3py and FourPhonon, phonon Boltzmann transport with three-phonon scattering and randomly sampled four-phonon processes, after a fit of force constants to given forces (11 atoms, 726 three-phonon q-points): 3.2 min on 16 vCPUs (AMD EPYC).", "Together these used 13 vCPU-hours."]}}